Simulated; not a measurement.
{"formula": "Fe2MoAl", "space_group": "P4/mmm", "property": "electric field gradients and quadrupole couplings", "method": {"name": "r²SCAN", "program": "dft", "known_error": "In our tests on 74 crystals, none a known magnet or with a U, 83 quadrupole couplings lay typically 10% from the measured ones, but small ones can be far off, and in four salts with nearly degenerate d orbitals Fe's Mössbauer splittings were mostly 1.6 to 3 times too large."}, "notes": ["The gradients are for atoms at rest. Vzz is the tensor's principal value of largest size. A coupling is the size of eQVzz/h, for the isotope's tabulated quadrupole moment Q (Stone, IAEA, INDC(NDS)-0833, 2021).", "The remaining notes are on the crystal's structure and ground state.", "r²SCAN puts the magnetic metals Cr, Fe and Co too low in energy beside many of their compounds, so one that has been made can seem unstable, most of all where that element is among its competing phases.", "r²SCAN can give a metal moments that are too large, or that the real one lacks, and can choose the wrong order."], "caution": "Some of these results are doubtful; see the notes after them.", "structure": {"cell": {"a": 3.017, "c": 5.802}, "sites": [["Fe", "2g", 0, 0, 0.2519], ["Mo", "1c", 0.5, 0.5, 0], ["Al", "1d", 0.5, 0.5, 0.5]], "relaxed_in": "r²SCAN", "starting_structure": "a calculated one from the Alexandria database"}, "values": {"sites": {"Fe": {"Vzz_1e21_V_per_m2": 0.8, "asymmetry": 0.69}, "Mo": {"Vzz_1e21_V_per_m2": 3.35, "asymmetry": 0.3, "isotope": "95Mo", "quadrupole_coupling_size_MHz": 1.78, "highest_NQR_line_MHz": 0.526}, "Al": {"Vzz_1e21_V_per_m2": -1.46, "asymmetry": 0.08, "Vzz_axis": "along c", "isotope": "27Al", "quadrupole_coupling_size_MHz": 5.17, "highest_NQR_line_MHz": 1.55}}}, "ground_state": {"method": "r²SCAN", "program": "dft", "energy_above_hull_meV_per_atom": 174, "magnetic_order": "antiferromagnetic"}, "notes_on_the_results": {"notes": ["By Löwdin's projections, Al's p orbital along the axis of Vzz holds 0.98 electrons, and the two across it 0.83 each on average. These counts move charge from anions to cations, so they compare only between sites with like neighbours, and to about 0.03 electron. In our tests an imbalance of under 0.2 electron followed the gradient poorly.", "At Fe and Mo, a coarser mesh of k-points may change the gradient by up to a quarter, or by 0.04 × 10²¹ V/m² where it is small.", "The gradients are those of the magnetic state, whose order, uneven filling of the orbitals or slight distortion can give a site a gradient or an asymmetry that the structure's symmetry forbids. Where it makes a site's atoms differ, the largest is given. Vzz runs from −1.46 to −1.26 at Al and from +3.01 to +3.35 at Mo. An NQR line leaves out the hyperfine field of that order, which would split it.", "The remaining notes are on the crystal's structure and ground state.", "Another structure of this formula, one from the Materials Project in space group Fm-3m, lies 75 meV per atom below the crystal.", "In its magnetic order, a distortion strains the crystal by up to 1.5%, which is averaged out in the structure that is given."]}, "run_times": {"this_property": ["r²SCAN single point with electric field gradients, 2 runs (16 atoms, spin-polarised): 65 s (896 k-points) and 65 s (432 k-points) on 16 vCPUs.", "r²SCAN single point (16 atoms, 1,024 k-points, spin-polarised): 2.8 min on 16 vCPUs (Intel Xeon).", "Together these used 79 vCPU-minutes."]}}